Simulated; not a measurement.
{"step": "SiI3OH* → SiI2OH* + I*", "face": "Mo₅Si₃(110)", "about": "Part of a network of reactions for the thermal atomic layer deposition of Mo5Si3 on itself. The slab was cut from the crystal at rev-vdW-DF2's lattice (a = 9.661, c = 4.905 Å), and is 6.8 Å thick, with its lowest 39% of atoms held and Si outermost. In rev-vdW-DF2 it had the lowest surface energy of 18 endings of 3 low-index faces that aren't polar, each in its smallest cell, at chemical potentials midway between those of the film's equilibria with its two neighbouring solids. In rev-vdW-DF2's tests of this slab with Cl, CO and an adatom, a finer k-mesh than the energies' moved an energy of adsorption by up to 0.01 eV (0.7%), a wider cell (where the site was the same) by 0.010 eV (0.5%), and more held layers by 0.11 eV (5.8%), where the percentages are of those energies' mean size.", "method": "Plane-wave PAW DFT in our DFT code. rev-vdW-DF2 made the structures and vibrations, from starts that learned potentials proposed, and r²SCAN+rVV10, optB88-vdW and RPBE are single points on those structures. optB88-vdW is close kin to rev-vdW-DF2, so their agreement shows little, and RPBE has no dispersion, so it binds large fragments too weakly. A star marks what is adsorbed. Each fragment is alone in its cell on a clean face, where a film that grows is crowded and rough. Energies are electronic, with no zero-point energy unless they say so. The slab is Mo30Si24, with its lowest 21 atoms held, in a cell of 1.01 nm² by 25 Å, with a dipole correction. Its k-mesh is 2×2 shifted for structures and 3×3 for energies, which are extrapolated from a Gaussian smearing of 0.2 eV. Each energy had a search for lower electronic states. rev-vdW-DF2's also tested for a magnet, and the other methods have spin only where it found one. Wavenumbers are with the slab held still, so by the reduced mass the stretch of a bond to one of its atoms is too low, by up to about half where that atom is much the lighter. Reactants and products are each at their lowest found, and apart, from runs that aren't among those timed here. For a metal complex that any cycle doses, a whole silane, H2, O2, O3 and N2O, that is only among the forms in which it lands from the gas. Free molecules and solids were relaxed in rev-vdW-DF2 too, in cells and meshes of their own, and each method has one cutoff for them and the slab. Atoms count as bonded within 1.22 times the sum of their covalent radii plus 0.1 Å, and hollows of different stacking aren't told apart.", "search": "The learned potential PET-MAD began 18 scans and 40 guesses with the bonds half made, and refined the lowest, which it also tried at 24 other places. Another learned potential climbed from 32 copies of the lowest tops. DFT tried 2 of the lowest paths, and a lower one may exist. Moves between sites and conformers are taken to be faster than the step. One calculator jumped between all these structures, which is the likely cause of any warning on its trajectory's energy.", "known_errors": ["Against 15 barriers of small molecules on Ru, Rh, Ir and NiAl, derived from measurements (three are those of functionals that match molecular beams, one of them RPBE), the mean absolute error was 0.41 eV (46% of the mean size) in rev-vdW-DF2, 0.50 (55%) in r²SCAN+rVV10, 0.35 (39%) in optB88-vdW and 0.16 (18%) in RPBE. On average rev-vdW-DF2 put the 7 from the gas 0.56 eV (77%) too low, the 5 splittings on the surface 0.29 eV (31%) too low and the 3 recombinations 0.28 eV (22%) too high. In rev-vdW-DF2, 29 differences between them of over 0.2 eV (0.87 on average) were 58% off, and 86% had the right sign. So rev-vdW-DF2 missed our pass mark (0.2 eV and 25%, with differences under 50% off and 85% right in sign). RPBE met it. Trends between faces are barely tested. No measured case had a halogen, a precursor or a large ligand, or was on Mo or a silicide.", "A random 162 steps were searched again on PET-MAD alone, about three times as hard and from another seed. In rev-vdW-DF2 its top was over 0.1 eV lower (about 14% of a typical barrier) in 24, and that much higher in 11. Only 10 of the lower ones were converged saddles that lead to the products, and those were at most 0.5 eV lower.", "As a test of the program alone, VASP made r²SCAN+rVV10 single points on the same structures for 1099 steps of smaller fragments without spin. Its barriers differed from our DFT code's by a mean 0.004 eV (0.6% of their mean size), and by at most 0.03."], "outcome": "On the lowest proposed path DFT found no saddle, and its products relaxed straight back to the reactants. The path may rise further, so the barrier is a lower bound for it. The top is no stationary point: DFT relaxed it with its reacting coordinates held where PET-MAD's path was highest, and with springs on any other bond within the adsorbate that was about to part.", "top_above_the_reactants_eV": {"rev-vdW-DF2": 0.24, "r²SCAN+rVV10": 0.35, "optB88-vdW": 0.24, "RPBE": 0.4, "range": "0.16 eV, 52% of their mean size (0.11 eV without RPBE)"}, "top_above_the_free_molecule_eV": {"rev-vdW-DF2": -0.78, "r²SCAN+rVV10": -0.7, "optB88-vdW": -0.83, "RPBE": 0.55, "range": "1.38 eV, 193% of their mean size (0.13 eV without RPBE)", "signs": "differ, but only by RPBE's"}, "reaction_energy_eV": {"rev-vdW-DF2": -1.93, "r²SCAN+rVV10": -1.97, "optB88-vdW": -1.92, "RPBE": -1.48, "range": "0.49 eV, 27% of their mean size (0.05 eV without RPBE)", "signs": "agree"}, "rates": {"about": "By transition-state theory, at kT/h over the highest in free energy of the top and the two sides, with no tunnelling, diffusion or count of equivalent paths. Where two fragments meet, a constant is per site, and is to be multiplied by both coverages. The adsorbate's atoms vibrate harmonically on a rigid slab, with imaginary modes and those under 50 cm⁻¹ raised to that, which understates the entropy of what is loosely bound.", "°C": [200, 300, 400], "forward": {"rev-vdW-DF2_zero_point_change_to_the_top_eV": -0.01, "rev-vdW-DF2_prefactor_over_the_top_at_300_°C_per_s": "4.1e+12", "log10_rate_constant_per_s": {"rev-vdW-DF2": [10.2, 10.6, 10.9], "r²SCAN+rVV10": [9.0, 9.6, 10.1], "optB88-vdW": [10.1, 10.6, 10.9], "RPBE": [8.4, 9.2, 9.7], "range": [1.8, 1.4, 1.2], "range_without_RPBE": [1.2, 1.0, 0.8]}}, "backward": {"rev-vdW-DF2_zero_point_change_to_the_top_eV": -0.03, "rev-vdW-DF2_prefactor_over_the_top_at_300_°C_per_s": "6.9e+12", "log10_rate_constant_per_s": {"rev-vdW-DF2": [-9.9, -5.9, -3.1], "r²SCAN+rVV10": [-11.5, -7.2, -4.2], "optB88-vdW": [-9.8, -5.9, -3.1], "RPBE": [-6.9, -3.4, -1.0], "range": [4.6, 3.8, 3.2], "range_without_RPBE": [1.7, 1.3, 1.1]}}, "from_the_gas": {"about": "Of an ideal gas that is trapped at every collision, and then either leaves or takes this step, on 15 sites a nm².", "collisions_per_site_and_s_at_10_Pa": [3900.0, 3600.0, 3300.0], "log10_chance_per_collision": {"rev-vdW-DF2": [0.0, 0.0, -0.3], "r²SCAN+rVV10": [0.0, -0.2, -0.7], "optB88-vdW": [0.0, 0.0, -0.1], "RPBE": [-12.0, -10.8, -10.0], "range": [12.0, 10.8, 9.9], "range_without_RPBE": [0.0, 0.2, 0.6]}}}, "in_rev-vdW-DF2": {"apart": {"SiI3OH*": "I to 2 Mo", "I*": "I to 2 Mo", "SiI2OH*": "O to 1 Mo; Si to 2 Mo"}, "along_the_path": {"before": {"eV_against_the_top_on_the_structures_mesh": -1.47, "parting_Si3–I5_Å": 3.11, "bonded": "O to 2 Mo; Si to 1 Si; I to 2 Mo"}, "top": {"eV_against_the_top_on_the_structures_mesh": 0.0, "parting_Si3–I5_Å": 2.84, "bonded": "I to 2 Mo"}}, "at_the_top": {"bonds_to_the_slab_Å": {"I5–Mo(s)": [2.76, 2.76]}, "own_bonds_Å": {"O1–H2": 0.99, "O1–Si3": 1.64, "Si3–I4": 2.5, "Si3–I5": 2.84, "Si3–I6": 2.47}, "bader_charge_e": -0.17, "bader_charges_e": {"O1": -1.4, "H2": 0.54, "Si3": 1.73, "I4": -0.4, "I5": -0.21, "I6": -0.42}, "work_function_eV": {"clean": 4.92, "with_it": 4.81}, "d_band_centre_of_the_bonded_atoms_when_clean_eV": -0.32, "largest_move_of_a_slab_atom_Å": 0.12, "wavenumbers_cm-1": "76i 11 23 25 44 53 62 85 95 135 187 209 265 374 385 776 874 3290", "structure_Å": "O1 0.00 0.00 2.19; H2 -0.03 -0.65 1.45; Si3 -1.41 0.74 2.59; I4 -3.01 -0.91 3.56; I5 -3.41 2.45 1.50; I6 -0.64 2.45 4.21; Mo(s) -2.43 3.42 -0.89; Mo(s) -4.30 1.41 -0.89"}}, "notes": ["SiI3OH* is taken as it lands from the gas, with no full bond from its Si to the slab. A form with one may be much lower, and may be the one in which it lands on another face.", "In RPBE the reactant lies above the free molecule at this structure, so that method's rates here mean little."], "run_times": ["a search for a fragment's poses with the learned potential PET-MAD (60 atoms): 492 s on 16 vCPUs (AMD EPYC).", "a search for a step's saddles with the learned potential PET-MAD (60 atoms): 1,408 s on 16 vCPUs (AMD EPYC).", "rev-vdW-DF2 search for a saddle and its ends in our DFT code, with the learned potential PET-MAD choosing the steps, 2 runs (60 atoms): 797 to 965 s each on 16 vCPUs (AMD EPYC, Intel Xeon).", "rev-vdW-DF2 relaxation of a slab in our DFT code (54 atoms): 20 s on 16 vCPUs (AMD EPYC).", "rev-vdW-DF2 single point on a slab in our DFT code, with a search for lower electronic states, 3 runs (54 to 60 atoms): 17 to 399 s each on 16 vCPUs (AMD EPYC, Intel Xeon).", "r²SCAN+rVV10 single point on a slab in our DFT code, with a search for lower electronic states, 2 runs (54 to 60 atoms): 51 to 76 s each on 16 vCPUs (AMD EPYC).", "optB88-vdW single point on a slab in our DFT code, with a search for lower electronic states, 2 runs (54 to 60 atoms): 41 to 54 s each on 16 vCPUs (AMD EPYC, Intel Xeon).", "RPBE single point on a slab in our DFT code, with a search for lower electronic states, 2 runs (54 to 60 atoms): 41 to 55 s each on 16 vCPUs (Intel Xeon).", "searches for saddles and their ends with a learned potential, and not DFT (60 atoms): 28 s on one shared H100.", "rev-vdW-DF2 force constants of an adsorbate by finite differences in our DFT code (60 atoms): 2,741 s on 16 vCPUs (Intel Xeon)."]}